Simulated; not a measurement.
{"formula": "Hf2ON2", "space_group": "P1", "property": "spin–orbit splittings at the band edges", "method": {"name": "r²SCAN with spin–orbit coupling", "program": "dft", "known_error": "In our tests on 11 semiconductors with no atom heavier than tellurium, r²SCAN's split-off energies were typically 5% under the measured ones (in Carrier and Wei, arXiv:cond-mat/0403409), while its gaps are usually too narrow, and its spin splittings have had only one test against measurement (Sakano et al., arXiv:1205.3005)."}, "notes": ["The bands, and so the gap, were made self-consistent with spin–orbit coupling, with no atom moved.", "Coordinates of k are in the reciprocal axes of the conventional cell.", "The remaining notes are on the crystal's structure and ground state.", "The gap in r²SCAN is typically 20 to 30% too narrow, by our tests."], "values": {"r²SCAN_gap_without_the_coupling_eV": 2.34, "r²SCAN_gap_with_the_coupling_eV": 2.33, "valence_top_at": "near k = (0.24, −0.34, 0.36)", "conduction_bottom_at": "Γ", "valence_spin_splitting_meV": 16, "conduction_spin_splitting_meV": 0, "conduction_spin_splitting_coefficient_α_eV_Å": 0.09}, "structure": {"cell": {"a": 8.683, "b": 8.697, "c": 8.703, "alpha": 109.4, "beta": 109.28, "gamma": 109.41}, "sites": [["Hf", "1a", 0, 0, 0], ["Hf", "1a", 0.001, 0.4972, 0.4972], ["Hf", "1a", 0.0451, 0.2463, 0.7127], ["Hf", "1a", 0.219, 0.4575, 0.1695], ["Hf", "1a", 0.238, 0.205, 0.4525], ["Hf", "1a", 0.2668, 0.7203, 0.9865], ["Hf", "1a", 0.2845, 0.9642, 0.7393], ["Hf", "1a", 0.4777, 0.1885, 0.2234], ["Hf", "1a", 0.5068, 0.9293, 0.4328], ["Hf", "1a", 0.509, 0.4319, 0.9317], ["Hf", "1a", 0.5496, 0.7605, 0.7259], ["Hf", "1a", 0.7259, 0.474, 0.6853], ["Hf", "1a", 0.7566, 0.2094, 0.9546], ["Hf", "1a", 0.7657, 0.7199, 0.4655], ["Hf", "1a", 0.7875, 0.9645, 0.2533], ["Hf", "1a", 0.9668, 0.6826, 0.2116], ["O", "1a", 0.21, 0.9414, 0.9457], ["O", "1a", 0.2912, 0.6982, 0.7296], ["O", "1a", 0.4826, 0.4892, 0.703], ["O", "1a", 0.483, 0.6702, 0.4344], ["O", "1a", 0.4968, 0.1844, 0.4833], ["O", "1a", 0.527, 0.2292, 0.0147], ["O", "1a", 0.9873, 0.4869, 0.7407], ["O", "1a", 0.9889, 0.4372, 0.2368], ["N", "1a", 0.0203, 0.254, 0.4568], ["N", "1a", 0.0301, 0.9428, 0.2272], ["N", "1a", 0.0319, 0.7571, 0.4988], ["N", "1a", 0.2226, 0.7223, 0.2064], ["N", "1a", 0.2487, 0.1712, 0.6942], ["N", "1a", 0.2745, 0.2641, 0.2416], ["N", "1a", 0.3016, 0.4911, 0.9748], ["N", "1a", 0.5135, 0.9864, 0.6929], ["N", "1a", 0.5243, 0.9579, 0.1942], ["N", "1a", 0.7063, 0.6783, 0.1936], ["N", "1a", 0.7246, 0.4375, 0.4203], ["N", "1a", 0.7411, 0.977, 0.9991], ["N", "1a", 0.7656, 0.4509, 0.9273], ["N", "1a", 0.7888, 0.9874, 0.5153], ["N", "1a", 0.8003, 0.7473, 0.74], ["N", "1a", 0.9831, 0.208, 0.9231]], "relaxed_in": "r²SCAN", "starting_structure": "a calculated one from the Materials Project"}, "ground_state": {"method": "r²SCAN", "program": "dft", "energy_above_hull_meV_per_atom": 2, "magnetic_order": "none"}, "notes_on_the_results": {"notes": ["Without the coupling, neither edge is a threefold level that lies clear of the other bands, so no split-off energy is given.", "Spins at the valence edge: the band's two branches lie 16 meV apart, with their spins roughly along [2 1 2]. The edge is a valley away from the k-points at which time reversal makes them meet, so it has no linear coefficient. Of such points the band comes nearest to the edge at the zone-boundary point k = (0.5, −0.5, 0.5), 62 meV lower, near which its branches part by 2αk, with α of 0.13 eV Å roughly along [1 2 2], 0.07 roughly along [3 −1 2], and under 0.05 at right angles to both.", "Spins at the conduction edge: the band's two branches lie within 1 meV of each other. Near Γ they part by 2αk, with a linear coefficient α of 0.09 eV Å roughly along [3 1 2], under 0.05 roughly along [1 3 1], and next to nothing at right angles to both. The spins mix Rashba's pattern with Dresselhaus's. Their component along any one axis makes up at most 86% of their squared length, with each direction of k weighted by its splitting squared. Rashba's pattern makes up 27% of the spins' squared length, with the same weights."]}, "run_times": {"this_property": ["r²SCAN+SOC single point with band energies (40 atoms, 3×3×3 k-mesh, with a search for the band edges over many further k-points): 7.2 min on 16 vCPUs (AMD EPYC)."]}}